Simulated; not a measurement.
{"formula": "C4H9B5La2O15", "space_group": "Cc", "property": "band gap", "method": {"name": "HSE06, without phonons or spin–orbit coupling, but for the values that name the coupling", "program": "dft"}, "notes": ["HSE06's band edges were sought on its k-mesh, at points where the ground state's bands lie at or near their edges, and where its own levels pointed to a narrower gap. So a place that symmetry doesn't fix is usually taken from those bands, and is only rough.", "Coordinates of k are in the reciprocal axes of the conventional cell."], "values": {"band_gap_eV": 6.57, "gap_type": "indirect", "valence_top_at": "Γ", "conduction_bottom_at": "zone-boundary point k = (0, 1, 0.5)", "least_direct_gap_eV": 6.64, "least_direct_gap_at": "near k = (0.33, 1, 0.33)", "band_gap_with_spin_orbit_eV": 6.57}, "structure": {"cell": {"a": 10.65, "b": 19.96, "c": 6.47, "beta": 90.55}, "sites": [["La", "4a", 0.0101, 0.0686, 0.0017], ["La", "4a", 0.2372, 0.2667, 0.3321], ["H", "4a", 0.0862, 0.4212, 0.0931], ["H", "4a", 0.148, 0.5009, 0.0214], ["H", "4a", 0.2036, 0.4273, 0.9012], ["H", "4a", 0.2785, 0.051, 0.4773], ["H", "4a", 0.3127, 0.0629, 0.7031], ["H", "4a", 0.3915, 0.1493, 0.5212], ["H", "4a", 0.4648, 0.1692, 1.0671], ["H", "4a", 0.4724, 0.0901, 0.9344], ["H", "4a", 0.4629, 0.0932, 0.2074], ["B", "4a", -0.0004, 0.2584, 0.037], ["B", "4a", 0.0057, 0.1938, 0.6954], ["B", "4a", 0.0297, 0.0966, 0.4577], ["B", "4a", 0.1783, 0.2725, 0.8004], ["B", "4a", 0.4112, 0.2999, 0.8469], ["C", "4a", 0.17, 0.4482, 0.0471], ["C", "4a", 0.2741, 0.4419, 0.2029], ["C", "4a", 0.292, 0.1145, 0.0538], ["C", "4a", 0.4327, 0.1175, 0.0638], ["O", "4a", 0.0032, 0.2458, 0.2559], ["O", "4a", 0.0462, 0.1241, 0.6523], ["O", "4a", 0.0818, 0.0392, 0.3931], ["O", "4a", 0.1129, 0.238, 0.6511], ["O", "4a", 0.1282, 0.2849, 0.9892], ["O", "4a", 0.2419, 0.0684, 0.9475], ["O", "4a", 0.2238, 0.1557, 0.1513], ["O", "4a", 0.2722, 0.3957, 0.3379], ["O", "4a", 0.2912, 0.295, 0.7355], ["O", "4a", 0.3465, 0.068, 0.5637], ["O", "4a", 0.3649, 0.483, 0.1984], ["O", "4a", 0.3983, 0.2875, 0.0673], ["O", "4a", 0.4019, 0.1954, 0.4681], ["O", "4a", 0.4541, 0.3697, 0.817], ["O", "4a", 0.4741, 0.3033, 0.4142]], "relaxed_in": "r²SCAN+rVV10", "starting_structure": "a calculated one from the Materials Project"}, "ground_state": {"method": "r²SCAN+rVV10", "program": "dft", "energy_above_hull_meV_per_atom": 41, "band_gap_eV": 5.14, "magnetic_order": "none"}, "notes_on_the_results": {"notes": ["Spin–orbit coupling doesn't change the gap in r²SCAN on this structure, and so is taken not to change HSE06's."], "on_the_method": {"known_error": "In our tests on 19 crystals other than halides to which it gave over 6 eV, HSE06 missed the measured gap, mostly an edge of absorption, by 0.65 eV on average, and was usually too narrow."}}, "run_times": {"this_property": ["HSE06 single point with band energies (70 atoms, 9 k-points, bands at 7 k-points): 3.0 min on 16 vCPUs (Intel Xeon).", "r²SCAN single point, 2 runs (70 atoms): 16 s (16 k-points) and 55 s (60 k-points) on 16 vCPUs (Intel Xeon).", "r²SCAN single point with band energies, 2 runs (70 atoms, 16 k-points): 38 s (bands at 61 k-points) and 72 s (bands at 35 k-points) on 16 vCPUs.", "r²SCAN+SOC single point with band energies (70 atoms, 16 k-points, with a search for the band edges over many further k-points): 8.0 min on 16 vCPUs (Intel Xeon).", "Together these used 3.7 vCPU-hours.", "Of these, the runs added for a study of the band edges with spin–orbit coupling (methods run: r²SCAN, r²SCAN+SOC) used 2.9 vCPU-hours.", "A calculation may also rest on runs that weren't added for it."]}}